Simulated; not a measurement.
{"formula": "CsBa2SnS4Cl", "space_group": "P2_1/c", "property": "the band gap in the modified Becke–Johnson potential, a semilocal stand-in for a hybrid", "method": {"name": "the mBJ potential, starting from the crystal as relaxed in r²SCAN+rVV10", "program": "VASP 6.6.1", "run_in": "mBJ", "in_general": "Tran and Blaha's potential (2009) is made for gaps. It is self-consistent on the ground state's structure and magnetic order, without spin–orbit coupling. In our tests against measured gaps, it erred by 0.2 eV without bias for 29 common s–p semiconductors, where r²SCAN was 0.55 too low. mBJ averaged 0.7 too low for wide-gap insulators, 0.4 for empty d shells and 1.3 for copper(I). Open d shells can be far off. VASP gives the potential and its levels, and our own scripts find the band edges.", "caveats": ["The authors of mBJ fitted its two parameters to the measured band gaps of 23 solids, and this crystal may have been among them."]}, "values": {"band_gap_in_mBJ_in_eV": 3.43, "excess_of_the_least_direct_gap_over_the_band_gap_in_mBJ_in_eV": 0.03}, "structure": {"cell": {"a": 9.986, "b": 8.824, "c": 12.534, "beta": 90.74}, "sites": [["Cs", "4e", 0.0214, 0.0844, 0.328], ["Ba", "4e", 0.2473, 0.6032, 0.4769], ["Ba", "4e", 0.4798, 0.0936, 0.3219], ["Sn", "4e", 0.2576, 0.1883, 0.5995], ["S", "4e", 0.06, 0.1746, 0.0582], ["S", "4e", 0.2809, 0.1279, 0.7852], ["S", "4e", 0.2828, 0.5387, 0.9991], ["S", "4e", 0.4466, 0.1585, 0.0619], ["Cl", "4e", 0.2832, 0.6713, 0.7262]], "relaxed_in": "r²SCAN+rVV10", "starting_structure": "a measured one from the Crystallography Open Database"}, "notes_on_the_results": {"notes": ["Band gap in mBJ, by VASP, on the structure that r²SCAN+rVV10 gave: 3.43 eV, indirect, from Γ to a point near k = (0, 0.39, 0). At their nearest, the two edges' k-points lie 0.28 Å⁻¹ apart. The least direct gap is 3.46 eV, at a point near k = (0.02, 0.4, 0.12). Here k is in the reciprocal axes of the conventional cell.", "The potential's strength c, which follows from the cell's mean of |∇ρ|/ρ, is 1.28. Becke and Johnson's own potential has c = 1.", "Band gap in r²SCAN+rVV10 itself, by our DFT code in the ground state: 3.14 eV, indirect, from Γ to a point near k = (0.01, 0.44, 0.07)."]}, "run_times": {"this_calculation": ["VASP, mBJ ground state and band-edge search (36 atoms, 12 k-points): 47 min on 16 vCPUs (Intel Xeon)."]}}